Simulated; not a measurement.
{"series": "Loss of AsH3 from MF3(AsH3) as a neutral molecule, in the gas", "what_changes": "the central atom, M", "about": "These values are gathered from the members' own records, and the series may have further members that aren't given here. A pair of members is compared in the methods that have both. The methods disagree on it if two put it in opposite orders, each by more than any stated margin, and it's otherwise too close to tell if one is within that margin. Signs are counted likewise. A percentage is null where the mean size is within the margin. Agreement between methods doesn't show that they're right.", "quantities": [{"quantity": "the reaction's enthalpy at 298 K, in kJ/mol", "methods_and_checks": ["Single points, in Gaussian bases, on PBE0-D3(BJ) structures, with shared vibrational and spin–orbit terms. CCSD(T) is in a triple-zeta basis, with MP2's correction to quadruple zeta. A member may never have been made. The check that follows covers only the members that are marked as within it. On 25 measured binding enthalpies of neutral ligands (mostly CO on transition metals, and amines and ethers on group 13), ωB97M-V is off by a mean of 13 kJ/mol (12%), and misses the marks that were set beforehand."], "members": [{"member": "BF3(AsH3)", "note": "It's within the check. In the lowest form found, AsH3 is only loosely held, over 1.3 times the sum of the covalent radii from the centre.", "ωB97M-V": 7.3, "PBE0-D3(BJ)": 7.5, "r²SCAN-D4": 7.4, "ωB97M(2)": 6.4, "CCSD(T)": 5.8}, {"member": "AlF3(AsH3)", "note": "It's within the check.", "ωB97M-V": 65.2, "PBE0-D3(BJ)": 72.0, "r²SCAN-D4": 69.5, "ωB97M(2)": 66.9, "CCSD(T)": 63.4}, {"member": "GaF3(AsH3)", "note": "It's within the check.", "ωB97M-V": 67.3, "PBE0-D3(BJ)": 72.4, "r²SCAN-D4": 73.1, "ωB97M(2)": 70.3, "CCSD(T)": 68.6}], "agreement": {"margin": 4.0, "all methods": {"on_each_member's_sign": {"agree": 3, "disagree": 0}, "on_each_pair's_order": {"agree": 2, "disagree": 0, "too_close_to_tell": 1}}, "PBE0-D3(BJ) against ωB97M-V": {"on_each_member's_sign": {"agree": 3, "disagree": 0}, "on_each_pair's_order": {"agree": 2, "disagree": 0, "too_close_to_tell": 1}, "mean_difference": 4.03, "mean_absolute_difference_as_percent_of_the_mean_size": 8.7, "mean_absolute_difference_in_changes_between_members_as_percent_of_their_mean_size": 11.0}, "r²SCAN-D4 against ωB97M-V": {"on_each_member's_sign": {"agree": 3, "disagree": 0}, "on_each_pair's_order": {"agree": 2, "disagree": 0, "too_close_to_tell": 1}, "mean_difference": 3.4, "mean_absolute_difference_as_percent_of_the_mean_size": 7.3, "mean_absolute_difference_in_changes_between_members_as_percent_of_their_mean_size": 9.5}, "ωB97M(2) against ωB97M-V": {"on_each_member's_sign": {"agree": 3, "disagree": 0}, "on_each_pair's_order": {"agree": 2, "disagree": 0, "too_close_to_tell": 1}, "mean_difference": 1.27, "mean_absolute_difference_as_percent_of_the_mean_size": 4.0, "mean_absolute_difference_in_changes_between_members_as_percent_of_their_mean_size": 6.5}, "CCSD(T) against ωB97M-V": {"on_each_member's_sign": {"agree": 3, "disagree": 0}, "on_each_pair's_order": {"agree": 2, "disagree": 0, "too_close_to_tell": 1}, "mean_difference": -0.667, "mean_absolute_difference_as_percent_of_the_mean_size": 3.3, "mean_absolute_difference_in_changes_between_members_as_percent_of_their_mean_size": 5.2}}}, {"quantity": "the length of the bond that breaks, in Å", "methods_and_checks": ["Relaxed in PBE0-D3(BJ), in the DFT code. On 33 measured gas-phase bond lengths, PBE0-D3(BJ) is off by a mean of 0.009 Å (0.5%), and passes the marks that were set beforehand."], "members": [{"member": "AlF3(AsH3)", "PBE0-D3(BJ)": 2.586}, {"member": "GaF3(AsH3)", "PBE0-D3(BJ)": 2.57}]}]}